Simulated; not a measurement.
{"formula": "Cs4CdSb2Cl12", "space_group": "R-3m", "property": "Seebeck coefficient against doping and temperature", "of": {"carriers": "holes"}, "method": {"name": "Boltzmann equation at a constant relaxation time, on HSE06's bands with spin–orbit coupling, as our own script fitted them to its levels and r²SCAN's", "program": "The DFT code and BoltzTraP2 26.3.1", "known_error": "In our only tests with gaps over 1 eV in r²SCAN, on three oxides and TiCoSb, whose gaps reach 2.2 eV, it fell short of all 14 measured coefficients, typically by a third. Our checks add no k-points between the lines that a note describes, so a value can occasionally be off by several times what they show, above all where many bands cross near an edge, as in a supercell."}, "notes": ["Each mass is that of one parabolic band with as many holes and the same conductivity or Seebeck coefficient.", "The values without an axis are for grains of all orientations side by side.", "While one sign of carrier conducts, the coefficient depends on how the relaxation time changes with energy, and not on its length. The second set of values has scattering in proportion to the density of states, which in doped crystals missed measurements by more, nearly always falling short, and sometimes had the wrong sign.", "The highest power factor is sought among the dopings of 10¹⁷ to 10²¹ per cm³ that give the coefficient the carriers' own sign, and leave the Fermi level within 0.5 eV of the gap.", "Doping only moves the Fermi level in the static crystal's bands, which is crude at 10²¹ per cm³. Phonon drag and polarons are left out, and whether the crystal can be so doped or so heated isn't calculated.", "The remaining notes are on the crystal's structure and ground state.", "The gap of a halide in r²SCAN+rVV10 is typically 25 to 35% too narrow, by our tests."], "values": {"net_doping_per_cm3": [1e+18, 1e+19, 1e+20, 1e+21], "seebeck_coefficient_microvolt_per_K": {"300 K": [645, 446, 250, 56], "600 K": [694, 496, 297, 95], "900 K": [721, 522, 323, 123]}, "seebeck_coefficient_with_scattering_by_density_of_states_microvolt_per_K": {"300 K": [616, 419, 228, 86], "600 K": [711, 513, 317, 136], "900 K": [750, 551, 353, 156]}, "seebeck_coefficient_by_axis_microvolt_per_K": {"a": {"300 K": [646, 448, 252, 60], "600 K": [698, 500, 301, 101], "900 K": [726, 528, 329, 129]}, "c": {"300 K": [640, 442, 245, 44], "600 K": [682, 484, 284, 76], "900 K": [704, 505, 306, 100]}}, "conductivity_over_relaxation_time_1e18_per_ohm_m_s": {"300 K": [0.022, 0.21, 2.1, 16], "600 K": [0.017, 0.17, 1.7, 14], "900 K": [0.015, 0.15, 1.5, 13]}, "conductivity_over_relaxation_time_by_axis_1e18_per_ohm_m_s": {"a": {"300 K": [0.023, 0.23, 2.3, 18], "600 K": [0.019, 0.19, 1.9, 16], "900 K": [0.017, 0.17, 1.7, 15]}, "c": {"300 K": [0.018, 0.18, 1.8, 13], "600 K": [0.014, 0.14, 1.3, 10], "900 K": [0.011, 0.11, 1.1, 8.6]}}, "fermi_level_below_the_valence_band_top_eV": {"300 K": [-0.14, -0.08, -0.01, 0.09], "600 K": [-0.32, -0.2, -0.08, 0.08], "900 K": [-0.52, -0.34, -0.15, 0.07]}, "conductivity_mass_in_electron_masses": {"300 K": [1.3, 1.3, 1.3, 1.7], "600 K": [1.6, 1.6, 1.7, 2.0], "900 K": [1.9, 1.9, 1.9, 2.2]}, "seebeck_mass_in_electron_masses": {"300 K": [3.2, 3.2, 3.1, 1.9], "600 K": [2.4, 2.4, 2.3, 1.7], "900 K": [1.9, 1.9, 1.9, 1.5]}, "highest_power_factor_over_relaxation_time_1e10_W_per_m_K2_s": {"300 K": 15, "600 K": 20, "900 K": 23}, "doping_at_that_power_factor_per_cm3": {"300 K": 2e+20, "600 K": 3e+20, "900 K": 5e+20}, "seebeck_coefficient_at_that_power_factor_microvolt_per_K": {"300 K": 176, "600 K": 190, "900 K": 190}, "gap_of_these_bands_eV": 3.2}, "structure": {"cell": {"a": 7.505, "c": 36.646}, "sites": [["Cs", "6c", 0, 0, 0.1237], ["Cs", "6c", 0, 0, 0.3744], ["Cd", "3a", 0, 0, 0], ["Sb", "6c", 0, 0, 0.2446], ["Cl", "18h", 0.1601, 0.8399, 0.2071], ["Cl", "18h", 0.1621, 0.8379, 0.9586]], "relaxed_in": "r²SCAN+rVV10", "starting_structure": "a calculated one from the Open Quantum Materials Database"}, "ground_state": {"method": "r²SCAN+rVV10", "program": "dft", "energy_above_hull_meV_per_atom": 0, "magnetic_order": "none"}, "notes_on_the_results": {"notes": ["The bands are r²SCAN's, corrected by a fit to HSE06's own levels at 34 k-points. Near the edges the fit misses a point that is left out of it by about 1 meV, on average.", "The bands have a gap of 3.20 eV, against a gap of 2.69 eV in r²SCAN with spin–orbit coupling.", "The sums count the calculated bands' states within 1.2 eV of the band edges, with BoltzTraP2's limit on the Fermi function's argument (fd._FD_XMAX) set to 60. For the second set, our script finds the mean squared velocity at each energy in bins of 0.005 meV, on up to eight randomly shifted k-meshes.", "BoltzTraP2 interpolated the bands from 1,134 k-points that symmetry leaves distinct, and misses further points near the edges by about 1 meV. The crystal's lattice planes lie up to 12.2 Å apart, so each k-point near a band edge was put on a line of 16 across the zone, at right angles to those planes. As a check, the sums were repeated with lines of half as many, and with a Fourier series that is smoother from one line to the next, each time with other random shifts. That changes the given tables of Seebeck coefficients and conductivities by 1% or less, with a coefficient's size taken as at least 86 μV/K and at most 500."]}, "run_times": {"this_property": ["r²SCAN single point, 2 runs (19 atoms): 12 s (25 k-points) and 17 s (64 k-points) on 4 vCPUs (AMD EPYC).", "r²SCAN single point with band energies (19 atoms, 25 k-points, bands at 26 k-points): 12 s on 16 vCPUs (AMD EPYC).", "r²SCAN single point with band energies (19 atoms, 25 k-points, bands at 5 k-points): 15 s on 4 vCPUs (AMD EPYC).", "r²SCAN+SOC single point with band energies, 6 runs (19 atoms, 25 k-points): from 19 s (bands at 4 k-points) to 1.7 min (bands at 73 k-points) on 16 vCPUs (Intel Xeon), summing to 5.2 min.", "Gaussian-process model of a hybrid's correction to the bands, 3 runs: 1 to 2 s each on 4 vCPUs (Intel Xeon), summing to 5 s.", "HSE06+SOC single point with band energies, 5 runs (19 atoms, 16 k-points, bands at 6 k-points, light settings): 2.2 to 5.1 min each on 32 vCPUs (Intel Xeon), summing to 18 min.", "r²SCAN+SOC single point with band energies, 11 runs (19 atoms, 25 k-points, bands at 89 k-points): 85 s to 5.6 min each on 16 vCPUs (Intel Xeon), summing to 33 min.", "BoltzTraP2, band interpolation and Boltzmann transport, 3 runs (19 atoms, 6 bands): from 10 s (574 irreducible k-points) to 17 s (1,134 irreducible k-points) on 4 vCPUs (Intel Xeon), summing to 38 s.", "Together these used 20 vCPU-hours."]}}